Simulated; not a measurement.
{"formula": "La5Ir2Ge", "space_group": "I4/mcm", "property": "Bader charges", "method": {"name": "r²SCAN, with Bader's analysis of the density", "program": "our DFT code", "known_error": "In our tests on over 100 crystals, our DFT code's and VASP's mean charges of an element differed by 0.01 e in the median, and by about 0.3 e at most, in perchlorates, where our DFT code's match a calculation with all the electrons."}, "notes": ["Sites are numbered by element in the order of the structure's list, and are given only where an element's atoms differ by 0.05 e or more.", "A Bader charge is not an oxidation state: in a salt it's usually smaller, and in an alloy it also counts how the atoms share the space.", "Our own script averages the atoms' charges, and gives any maximum of the density on a bond between two like atoms of a non-metal or metalloid to those atoms.", "Electrons between the atoms, as in an electride, count as an atom's unless the density has a maximum there.", "The values leave out spin–orbit coupling."], "structure": {"cell": {"a": 8.053, "c": 13.623}, "sites": [["La", "4c", 0, 0, 0], ["La", "16l", 0.1634, 0.6634, 0.1382], ["Ir", "8h", 0.3624, 0.8624, 0], ["Ge", "4a", 0, 0, 0.25]], "relaxed_in": "r²SCAN", "starting_structure": "a calculated one from the Alexandria database"}, "values": {"mean_charges_e": {"La": 1.17, "Ir": -1.98, "Ge": -1.92}, "charges_of_unlike_sites_e": {"La1": 1.24, "La2": 1.16}, "mean_basin_volumes_Å3": {"La": 24.9, "Ir": 30.1, "Ge": 36.2}}, "ground_state": {"method": "r²SCAN", "program": "our DFT code", "energy_above_hull_meV_per_atom": 27, "magnetic_order": "none"}, "run_times": {"this_property": ["Our DFT code, r²SCAN single point with Bader charges (16 atoms, 200 k-points): 57 s on 4 vCPUs (AMD EPYC)."]}}